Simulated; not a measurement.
{"formula": "InP", "space_group": "F-43m", "property": "the cohesive energy", "method": {"name": "diffusion Monte Carlo on cohesion, starting from the crystal as relaxed in r²SCAN+rVV10", "program": "QMCPACK 4.4.0; Quantum ESPRESSO 7.5", "as_run": ["QMCPACK calculated the energy by diffusion Monte Carlo, with the nodes of LDA's orbitals, for the structure that r²SCAN+rVV10 relaxed, and moved no atom."], "by_quantity": ["cohesive energy: diffusion Monte Carlo"], "in_general": "Fixed-node diffusion Monte Carlo on LDA's orbitals with ccECP pseudopotentials, extrapolated from two supercells and two time steps, without vibrations or spin–orbit coupling. In our tests this set-up missed twelve simple crystals' measurements without zero-point energy (Goldzak et al., 2022) by 0.05 eV per atom on average and 0.12 at most. r²SCAN's average was 0.06. This set-up missed some compounds of Ti or later groups' metals by up to 0.8. Quantum ESPRESSO gives the crystal's orbitals and size corrections, and QMCPACK its energy. The free atoms are QMCPACK's on PySCF's orbitals, or PySCF's alone for H, Li, Be, Na and Mg. Our own scripts extrapolate the energies.", "caveats": ["In our tests, compounds of Ga, Ge, In, Sn, Pb and Bi, whose pseudopotentials have the outer d shell in the core, were bound from 0.5 eV too strongly to 1.2 too weakly for each such atom, so the cohesive energy of InP may be off by up to 0.60 eV per atom, beyond its error.", "Spin–orbit coupling, which is left out, lowers the free atoms by about 0.10 eV per atom, by measured or calculated levels, so the cohesive energy of InP is too high by up to about that much, here and in a functional alike.", "The error is that of the walks' statistics and of the extrapolation from two supercells to an endless crystal, with an allowance for the fixed nodes and the pseudopotentials. That allowance, 0.06 eV per atom, mostly cancels between two forms of one formula. But a run scatters by about 0.02, or about its statistical error where that is larger, and such scatter doesn't cancel."]}, "notes": ["QMCPACK calculated the energy by diffusion Monte Carlo, with the nodes of LDA's orbitals, for the structure that r²SCAN+rVV10 relaxed, and moved no atom.", "The error is that of the walks' statistics and of the extrapolation from two supercells to an endless crystal, with an allowance for the fixed nodes and the pseudopotentials. That allowance, 0.06 eV per atom, mostly cancels between two forms of one formula. But a run scatters by about 0.02, or about its statistical error where that is larger, and such scatter doesn't cancel. The statistical error is a chosen aim, which longer walks would lower."], "values": {"cohesive_energy_by_diffusion_Monte_Carlo_in_eV_per_atom": 3.27, "correction_by_diffusion_Monte_Carlo_to_the_cohesive_energy_in_eV_per_atom": null}, "structure": {"cell": {"a": 5.886}, "sites": [["In", "4a", 0, 0, 0], ["P", "4c", 0.25, 0.25, 0.25]], "relaxed_in": "r²SCAN+rVV10", "starting_structure": "a measured one from the Crystallography Open Database"}, "notes_on_the_results": {"notes": ["Cohesive energy by diffusion Monte Carlo: 3.27 ± 0.08 eV per atom, from free atoms with the same pseudopotentials, without zero-point motion.", "r²SCAN+rVV10 itself gives 3.45 eV per atom. The difference, −0.18, doesn't count as a correction, since this set-up may have a larger error for such a compound.", "The walks were in supercells of 16 and 60 atoms at a time step of 0.025 Ha⁻¹, and in the smaller at 0.05 too. Their cohesive energies were first corrected in LDA, by +0.062 and −0.036 eV per atom for their k-points, and by −0.307 and −0.082 for their size, after Kwee, Zhang and Krakauer (2008). The extrapolation to an endless crystal then changes the larger's by −0.034, and that to no time step by +0.015. The walks' statistics alone give an error of 0.016. In our tests, compounds of Ga, Ge, In, Sn, Pb and Bi, whose pseudopotentials have the outer d shell in the core, were bound from 0.5 eV too strongly to 1.2 too weakly for each such atom, so the cohesive energy of InP may be off by up to 0.60 eV per atom, beyond its error. Spin–orbit coupling, which is left out, lowers the free atoms by about 0.10 eV per atom, by measured or calculated levels, so the cohesive energy of InP is too high by up to about that much, here and in a functional alike."], "on_the_method": {"uncertainty_of_the_calculation": {"cohesive energy": "0.08 eV per atom"}}}, "run_times": {"this_calculation": ["Quantum ESPRESSO, LDA ground states without and with the KZK finite-size correction (2 atoms, 288 k-points, 90 Ry cutoff): 10 s on 16 vCPUs (AMD EPYC)."]}}